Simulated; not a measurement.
{"formula": "Ca2IrAu", "space_group": "P4/mmm", "property": "Mössbauer parameters", "of": {"nucleus": "197Au"}, "method": {"name": "r²SCAN", "program": "dft", "known_error": "Those of linear gold(I) were 11 to 38% too small, and those of square-planar gold(III) up to 1.9 mm/s off, most of all where the measured one is near zero."}, "notes": ["Spin–orbit coupling is left out, which can move the gradients at and beside Ir and Au. In our tests it moved some heavy elements' by next to nothing, and Bi's in Bi₂Se₃ by over half.", "The line was fitted to shifts from −1.47 to +2.45 mm/s, so one outside that range may be further off."], "values": {"sites": {"Au": {"isomer_shift_mm_per_s": null, "quadrupole_splitting_mm_per_s": -0.18, "Vzz_1e21_V_per_m2": -1.7, "asymmetry": 0, "Vzz_axis": "along c"}}}, "structure": {"cell": {"a": 3.408, "c": 7.367}, "sites": [["Ca", "2g", 0, 0, 0.2286], ["Ir", "1c", 0.5, 0.5, 0], ["Au", "1d", 0.5, 0.5, 0.5]], "relaxed_in": "r²SCAN", "starting_structure": "a calculated one from the Alexandria database"}, "ground_state": {"method": "r²SCAN", "program": "dft", "energy_above_hull_meV_per_atom": 142, "magnetic_order": "none"}, "notes_on_the_results": {"notes": ["The parameters are for atoms at rest. Velocities are for the γ ray of 77.3 keV. The splitting has the sign of eQVzz, for the ground level's tabulated quadrupole moment Q of +547 mb (Stone, IAEA, INDC(NDS)-0833, 2021).", "At Au the isomer shift comes out as +6.88 mm/s.", "By Löwdin's projections in the DFT code, Au's d orbitals hold 9.74 electrons, and dxy + dx²−y² − (dxz + dyz)/2 − dz² is +0.01, with z along the axis of Vzz. These counts move charge from anions to cations, so they compare only between sites with like neighbours, and to about 0.03 electron. A positive imbalance makes Vzz more positive, but uneven p orbitals, which aren't counted, often outweigh it.", "The isomer shift is against a source in Pt, from the density at the nucleus by a straight line that is fitted to the measured shifts of 12 sites. It misses those by nearly a fifth of their range, so the shift isn't given as a value."]}, "run_times": {"this_property": ["r²SCAN single point with electric field gradients (4 atoms, 11,520 k-points): 2.2 min on 4 vCPUs (Intel Xeon).", "r²SCAN single point with electric field gradients on a coarser k-mesh as a check (4 atoms, 4,536 k-points): 28 s on 4 vCPUs (Intel Xeon).", "r²SCAN single point (4 atoms, 2,352 k-points): 27 s on 4 vCPUs (Intel Xeon).", "Together these used 13 vCPU-minutes."]}}